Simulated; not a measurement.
{"formula": "Cu2HgSiTe3Se", "space_group": "Cm", "property": "doping limits", "method": {"name": "r²SCAN+rVV10 supercells of the charged native defects, at one k-point, corrected for their size, and set against HSE06's band edges", "program": "VASP 6.6.1, with our DFT code for the band edges and the permittivity, and pydefect 0.10.1 for the correction", "known_error": "Where two crystals' limits differed by 0.75 eV or more, the one with the lower value had reached the higher measured carrier density in 26 of 26 p-type pairs, mostly against three oxides, and 36 of 47 n-type ones, and in wide gaps the limits can be too hopeful by 0.7 eV or more."}, "notes": ["A limit is the Fermi level at which the first of these native defects costs nothing, and says nothing of whether a dopant dissolves or is shallow.", "The remaining notes are on the crystal's structure and ground state.", "r²SCAN+rVV10 puts Cu's and Ag's filled d levels too high, so such a compound's gap is typically 0.6 to 1.1 eV too narrow, and can close.", "With spin–orbit coupling a gap in r²SCAN+rVV10 is usually too narrow, so it needn't be nearer the real one than the gap without."], "values": {"host_band_gap_eV": 0.7, "p_type_limit_above_valence_band_eV": -0.2, "n_type_limit_below_conduction_band_eV": 0.27, "growth_for_these_limits": "the only one that competing phases leave"}, "structure": {"cell": {"a": 8.51, "b": 8.543, "c": 7.121, "beta": 126.05}, "sites": [["Cu", "4b", 0, 0.2365, 0], ["Hg", "2a", 0.5011, 0, 0.4891], ["Si", "2a", 0.0069, 0, 0.4757], ["Te", "2a", 0.6368, 0, 0.2091], ["Te", "4b", 0.1328, 0.2275, 0.7585], ["Se", "2a", 0.0989, 0, 0.2275]], "relaxed_in": "r²SCAN+rVV10", "starting_structure": "a calculated one from the Open Quantum Materials Database"}, "ground_state": {"method": "r²SCAN+rVV10", "program": "our DFT code", "energy_above_hull_meV_per_atom": 23, "magnetic_order": "none"}, "notes_on_the_results": {"notes": ["The limits are from vacancies of Cu, Hg, Si, Te and Se; the vacancy of a whole SiTe₃Se ion; interstitial Cu, Hg, Si, Te and Se; the antisites Se on Cu, Se on Hg, Se on Si, Te on Cu, Te on Hg, Te on Si, Cu on Se, Cu on Te, Hg on Se, Hg on Te, Hg on Cu, Si on Cu, Si on Hg, Cu on Hg, Cu on Si, Si on Se and Si on Te. Net charges are in brackets, with any spin. With its electrons paired, each is taken at its usual charges, or, if it has none, at growing charges of both signs, up to one that is too great for it, and beyond 4 only as far as its ions' full charges lead. Unpaired electrons are tried where one of those states has a level for them. A listed state needn't be the defect's stable one anywhere in the gap, and at a high charge may include carriers that the host traps beside it. No molecular ion was calculated as an interstitial. The supercell has 48 atoms, and its images lie 11.1 Å apart. There, at one mean-value k-point, away from Γ, VASP relaxed 121 defect structures with PBEsol, and then, with r²SCAN+rVV10, each defect's best at each charge that it held. A relaxation stops, often at its first step in the second functional, once it is predicted to gain under 4 meV more in the first or 8 meV in the second, and that gain is counted. One that runs out of steps may have up to 50 meV left. The size correction (after Kumagai and Oba) uses a static permittivity of 12.6 to 16.6 by axis, from our DFT code's perturbation theory with r²SCAN. That functional gives this crystal a direct gap of only 0.27 eV, so the permittivity is a rough one, from a coarse k-mesh that avoids the points of high symmetry.", "Aligned by the mean electrostatic potential, HSE06's valence-band top lies 0.43 eV below r²SCAN+rVV10's, and its conduction-band bottom 0.14 eV above r²SCAN+rVV10's, whose gap is 0.14 eV with the supercell's settings. Spin–orbit coupling is left out, and may narrow that gap by up to a few tenths of an eV. The chemical potentials are bounded by the crystal's competing phases, calculated in our DFT code with r²SCAN+rVV10 at 0 K. Any lower form of its own formula is ignored. These energies put the crystal 23 meV per atom above its competing phases of other formulas, which is within the functional's error, so it is taken as level with them, which narrows the chemical potentials' range or fixes them.", "p-type limit: −0.20 eV, counted from the valence-band top into the gap, and so inside the band. Only with the Fermi level there would Hg on Cu (+) cost nothing. By HSE06's edges that is too near the edge to tell whether p-type doping is hindered. This is with chemical potentials, counted from the elements at 0 K, of −0.04 eV for Cu, −0.19 eV for Hg, −0.29 eV for Si, −0.13 eV for Te and −0.61 eV for Se, in equilibrium with solid Cu₄Si from our own calculations, solid Cu₇Te₄ from OQMD, solid HgTe from the Materials Project, solid SiSe₂ (structure by analogy) and solid Cu₃SiTe₄ from Alexandria. The limit depends on how stable solid Cu₄Si, solid Cu₇Te₄ and solid Cu₃SiTe₄ really are, for which only a predicted structure was used.", "In that growth, with the Fermi level at the valence-band top, the formation energies, in the order in which the donors would pin it, are 0.20 eV for Hg on Cu (+), 1.54 eV for Si on Cu (3+), 0.62 eV for interstitial Cu (+), 1.49 eV for interstitial Hg (2+), 2.36 eV for Te on Cu (3+), 1.77 eV for Si on Cu (2+, spin 1/2), 1.79 eV for Hg on Te (2+), 1.91 eV for Hg on Se (2+), 1.99 eV for Si on Hg (2+), 2.08 eV for Te on Si (2+), 2.35 eV for interstitial Si (2+), 2.35 eV for Te on Hg (2+), 2.39 eV for Te on Cu (2+, spin 1/2), 5.09 eV for the SiTe₃Se vacancy (4+), 2.56 eV for Se on Si (2+), 1.36 eV for Si on Hg (+, spin 1/2), 2.84 eV for Se on Hg (2+), 3.08 eV for the Te vacancy (2+), 1.68 eV for Hg on Se (+, spin 1/2), 1.81 eV for Te on Si (+, spin 1/2), 1.87 eV for Te on Hg (+, spin 1/2), 1.94 eV for Te on Cu (+), 2.18 eV for Se on Cu (+), 2.23 eV for Se on Si (+, spin 1/2), 2.27 eV for interstitial Hg (+, spin 1/2), 2.67 eV for Cu on Se (+) and 2.88 eV for Cu on Te (+). Where a defect costs more at a greater charge, by these energies it never takes that charge with the Fermi level in the gap. Hg on Cu (+) has 1 Se at 2.67 Å and 3 Te at 2.78 to 2.82 Å, where Cu had 1 Se at 2.41 Å and 3 Te at 2.56 Å.", "n-type limit: 0.27 eV, counted from the conduction-band bottom into the gap. With the Fermi level there, the Cu vacancy (−) and Cu on Hg (−) cost nothing. This gap is too narrow, beside the method's error, to tell whether n-type doping is hindered. This is in the same growth. The limit depends on how stable solid Cu₄Si, solid Cu₇Te₄ and solid Cu₃SiTe₄ really are, for which only a predicted structure was used.", "In that growth, with the Fermi level at the conduction-band bottom, the formation energies, in the order in which the acceptors would pin it, are −0.27 eV for the Cu vacancy (−), −0.27 eV for Cu on Hg (−), −0.03 eV for the Hg vacancy (2−), 0.59 eV for Cu on Si (3−), 0.65 eV for Cu on Si (2−, spin 1/2), 1.81 eV for the Si vacancy (4−), 1.70 eV for the Si vacancy (3−, spin 1/2), 1.42 eV for the Se vacancy (2−), 1.45 eV for the Te vacancy (2−), 2.29 eV for Cu on Te (3−), 1.61 eV for Si on Te (2−), 1.69 eV for Si on Se (2−), 2.95 eV for Hg on Te (3−, spin 1/2), 4.03 eV for Hg on Te (4−), 2.08 eV for Hg on Te (2−), 3.69 eV for Cu on Se (3−), 2.48 eV for Hg on Se (2−), 2.72 eV for Cu on Se (2−, spin 1/2), 4.18 eV for interstitial Te (3−, spin 1/2), 2.81 eV for interstitial Se (2−), 1.75 eV for the Te vacancy (−, spin 1/2), 1.77 eV for Hg on Te (−, spin 1/2), 1.81 eV for Cu on Te (−), 1.88 eV for Cu on Se (−), 1.96 eV for Si on Se (−, spin 1/2), 2.00 eV for Si on Te (−, spin 1/2), 2.18 eV for Hg on Se (−, spin 1/2), 2.55 eV for interstitial Se (−, spin 1/2) and 3.03 eV for interstitial Te (−, spin 1/2). Where a defect costs more at a greater charge, by these energies it never takes that charge with the Fermi level in the gap. For interstitial Te (2−) and Hg on Se (4−) there is only a rough estimate from PBEsol, by which each would pin the Fermi level later. Around the Cu vacancy (−), its nearest Se (at first 2.41 Å away) moves about 0.05 Å inwards, and its 3 nearest Te (at first 2.56 Å away) move about 0.15 Å inwards.", "The Se vacancy (2+), the Se vacancy (+), the Te vacancy (+), interstitial Si (4+), interstitial Si (3+), Se on Cu (3+), Se on Cu (2+), Se on Hg (4+), Se on Hg (+), Se on Hg (3+), Te on Hg (4+), Te on Hg (3+), Cu on Se (3+), Cu on Se (2+), Cu on Te (3+), Cu on Te (2+), Hg on Se (4+), Hg on Se (3+), Hg on Te (4+), Hg on Te (+) and Hg on Te (3+) are left out, since each doesn't hold that charge here, and takes electrons from the valence band or from distant atoms. Whether a defect holds a charge was tested only in PBEsol or r²SCAN, so a state that is left out might be held with the Fermi level between r²SCAN's band edge and HSE06's. The p-type limit lies beyond r²SCAN's own band edge, so such a state could pin the Fermi level sooner. A hole or an electron in a wide orbital that is made of a band's own states is taken to move with that band's edge from r²SCAN to HSE06. The formation energies above include that change, which is 0.85 eV for the Te vacancy (2+), 0.14 eV for interstitial Hg (+, spin 1/2), 0.85 eV for Se on Hg (2+), 0.85 eV for Se on Si (2+), 0.43 eV for Se on Si (+, spin 1/2), 0.43 eV for Te on Cu (2+, spin 1/2), 0.85 eV for Te on Hg (2+), 0.43 eV for Te on Hg (+, spin 1/2), 0.85 eV for Te on Si (2+), 0.43 eV for Te on Si (+, spin 1/2), 0.85 eV for Cu on Se (+), 0.85 eV for Cu on Te (+), 0.85 eV for Hg on Se (2+), 0.43 eV for Hg on Se (+, spin 1/2), 0.85 eV for Hg on Te (2+), 0.85 eV for Si on Hg (2+), 0.43 eV for the Te vacancy (−, spin 1/2), 0.43 eV for the Si vacancy (3−, spin 1/2), 0.14 eV for interstitial Te (3−, spin 1/2), 0.29 eV for Cu on Se (3−), 0.14 eV for Cu on Se (2−, spin 1/2), 0.43 eV for Cu on Si (2−, spin 1/2), 0.14 eV for Hg on Se (−, spin 1/2), 0.29 eV for Hg on Te (4−), 0.14 eV for Hg on Te (3−, spin 1/2), 0.43 eV for Si on Se (−, spin 1/2) and 0.43 eV for Si on Te (−, spin 1/2)."]}, "run_times": {"this_property": ["Our DFT code, r²SCAN single point, 2 runs (8 atoms): 12 s (48 k-points) and 28 s (200 k-points) on 4 vCPUs (AMD EPYC).", "Our DFT code, r²SCAN single point with band energies (8 atoms, 5×5×5 k-mesh, bands at 172 k-points): 15 s on 16 vCPUs (AMD EPYC).", "Our DFT code, r²SCAN single point with band energies, 3 runs (8 atoms): from 11 s (100 k-points, bands at 4 k-points) to 20 s (5×5×5 k-mesh, bands at 5 k-points) on 4 vCPUs, summing to 51 s.", "Our DFT code, HSE06 single point with band energies, 2 runs (8 atoms, 75 k-points): 2.1 min (bands at 2 k-points) and 2.1 min (bands at 5 k-points) on 16 vCPUs (AMD EPYC).", "Our DFT code, HSE06 single point (8 atoms, 75 k-points): 81 s on 16 vCPUs (AMD EPYC).", "Our DFT code, r²SCAN DFPT permittivity and Born charges with their ground state (8 atoms, 45 k-points): 13 min on 4 vCPUs (Intel Xeon 6975P-C).", "Our DFT code, r²SCAN DFPT Γ-point phonons with their ground state (8 atoms, 45 k-points): 39 min on 4 vCPUs (AMD EPYC 9R45).", "pydefect, finite-size charge corrections, 178 runs: 2 to 3 s each on 4 vCPUs, summing to 7.7 min.", "Its runs, timed or not, include those on the perfect crystal, and any on an element, but not those behind its hull of competing phases."]}}